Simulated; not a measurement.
{"material": "amorphous SiO₂/largely crystalline HfO₂ with an oxide layer of 50% In and 50% Th", "family": "dipole layers between amorphous silica and largely crystalline hafnia", "design": {"dopant": "Th", "codopant": "In", "share": 50}, "added_cations_1e14_per_cm2": {"In": 3.63, "Th": 3.63}, "method": "Learned potentials made this structure. NEP89 quenched the two films, and PET-MAD relaxed them, and then, with every mass set to 25 u, melted the middle of the stack at 5000 K, held it at 3200 K for 4.5 ps, cooled it to 1400 K in 9 ps and then to 100 K, and relaxed it. r²SCAN at 500 eV (PAW, Γ point, dipole correction) then relaxed it for up to 12 steps, towards 0.12 eV/Å. Atoms tagged 0 stayed where the potentials put them, and those tagged 2 moved as one body. The undoped stacks' and crystalline oxides' values were calculated beforehand in the DFT code, with the same PAW files. A threshold shift is the vacuum step of a blank, which is the same stack with a layer of HfO₂, less this stack's.", "check_against_measurements": "This method missed its check: for six elements, differences between mean shifts were 0.32 V off, where 0.25 was allowed and predicting no change gives 0.44. That supports a large change's direction, and not its size. The other quantities are unchecked. No measured shift was compared for In. No measured shift was compared for Th.", "limits": "There is no silicon channel, gate metal or fixed charge, and the layer was put at the interface by hand. The potentials have no explicit long-range electrostatics. PET-MAD's energies favour large dipoles more than r²SCAN's do, so it probably exaggerates differences between layers. The slab's free faces can set its gap. The melt's height is fixed by an assumed volume for each oxide, which the added thickness mostly repeats.", "note": "This is one small glass. Its step scatters from glass to glass by 0.6 to 1.2 V, depending on the layer, so only the mean of many is a prediction. A state's shares are as the DFT code divides it among the atoms, and another division would give other shares.", "zero_of_the_shifts": "The blank only adds HfO₂ to HfO₂, which should shift nothing, yet its vacuum step lies 0.26 ± 0.05 V from that of the stack with no layer, for an unknown cause. So the zero of these shifts is unsure by about that much, and those from the blank were mostly more negative than the measured ones. This layer's mean shift is negative from the blank and positive from the stack with no layer, so the calculation doesn't show which way it moves a threshold.", "threshold_shift_of_all_cells_V": {"mean": -0.2, "standard_error": 0.065, "cells": 126, "mean_from_the_stack_with_no_layer": 0.063}, "r2SCAN": {"vacuum_step_hafnia_less_silica_eV": -1.436, "slab_gap_eV": 3.232, "highest_filled_state_shares": {"Si": 0.0, "O": 0.95, "Hf": 0.05, "Th": 0.0, "In": 0.0}, "lowest_empty_state_shares": {"Si": 0.04, "O": 0.53, "Hf": 0.04, "Th": 0.03, "In": 0.36}, "threshold_shift_V": 0.063, "largest_force_left_eV_per_angstrom": 0.302, "dopants": {"In": {"effective_coordination_number": 4.7, "oxygen_bond_angstrom": 2.138, "share_of_its_oxygens_on_Si": 0.64, "share_of_its_oxygens_on_Hf": 0.29}, "Th": {"effective_coordination_number": 5.84, "oxygen_bond_angstrom": 2.35, "share_of_its_oxygens_on_Si": 0.59, "share_of_its_oxygens_on_Hf": 0.35}}, "Si_O_Si_bridges": 40, "oxygens_on_one_Si": 16, "O_O_bonds": 0}, "structure_from_the_learned_potentials": {"cell_angstrom": [10.5, 10.5, 29.0], "elements": "Si Si Si O Si O Si O O O O Si Si Si Si O O Si O Si Si O O Si O Si O O Si O O Si O Si O Si Si O Si Si Si O O O O O O O O Si O O O O Si O O O O O O O O O O O O O O O O O O Hf Hf O O O O O O O O O Hf O O O O O O O O Hf O O O Hf O Hf O O Hf O Hf Hf Hf O O O Hf O O Hf Hf O O Hf O O Hf Hf O O O Hf Hf O O Hf Hf O Hf O O O O Hf Hf O O Hf O O Th O O In Th Th Th O O O O O O In O In In O O O O O", "tags": "1011110001110111010111011010011010000100011100000101010010010000010101112111121121112221222121112212112211222222221122221121211112112121121212211111111111111111111111", "positions_angstrom": [[3.757, 8.409, 12.435], [4.583, 10.281, 6.052], [4.475, 6.211, 10.461], [1.951, 1.853, 13.703], [6.266, 10.22, 13.268], [8.143, 3.931, 10.016], [7.96, 3.932, 8.437], [3.571, 0.845, 5.294], [2.392, 4.998, 7.556], [8.958, 2.415, 12.419], [5.72, 6.815, 9.615], [7.703, 7.728, 14.183], [2.43, 1.911, 5.81], [2.208, 2.984, 12.482], [4.552, 3.022, 10.473], [2.782, 0.5, 9.611], [4.439, 0.126, 7.654], [5.775, 2.288, 15.066], [9.932, 1.533, 7.31], [9.596, 6.788, 12.136], [9.814, 3.771, 12.763], [4.742, 4.626, 10.657], [4.771, 2.489, 8.832], [1.801, 9.951, 10.426], [3.11, 6.444, 9.665], [3.667, 1.329, 8.456], [4.369, 6.91, 11.959], [2.744, 3.464, 5.382], [8.448, 7.494, 6.608], [6.858, 6.355, 14.185], [0.749, 3.525, 12.037], [3.612, 7.319, 6.339], [3.006, 8.162, 13.852], [7.721, 10.218, 5.87], [0.664, 5.128, 5.69], [2.115, 6.365, 8.387], [6.062, 6.389, 8.077], [6.396, 1.764, 16.447], [2.249, 4.91, 5.931], [8.604, 1.15, 8.164], [9.87, 1.815, 5.706], [3.086, 2.677, 11.153], [0.819, 9.04, 9.446], [9.594, 7.432, 10.642], [9.361, 3.34, 5.369], [0.924, 1.578, 5.241], [7.606, 2.42, 7.979], [9.434, 7.773, 7.886], [8.337, 8.736, 5.568], [10.336, 7.735, 9.234], [4.711, 6.505, 7.217], [5.616, 2.249, 11.359], [7.852, 10.403, 7.483], [7.397, 0.127, 12.184], [9.651, 4.77, 6.112], [9.295, 4.494, 7.685], [0.667, 6.373, 9.013], [6.132, 10.405, 5.525], [3.072, 6.178, 5.282], [0.401, 6.975, 13.084], [4.128, 8.732, 5.752], [7.008, 7.414, 7.302], [8.808, 6.131, 5.778], [6.715, 4.896, 8.067], [2.352, 7.602, 7.348], [2.81, 8.954, 11.252], [8.712, 0.802, 5.127], [0.848, 0.13, 11.569], [2.51, 1.845, 7.438], [8.788, 0.904, 9.77], [0.394, 5.323, 16.35], [9.188, 5.207, 12.249], [8.746, 1.715, 23.8], [3.257, 6.955, 19.715], [8.574, 10.418, 19.664], [7.344, 5.195, 19.978], [2.154, 1.808, 19.904], [8.716, 3.466, 21.846], [4.319, 3.019, 15.256], [4.68, 7.026, 18.272], [1.061, 8.701, 23.873], [4.635, 8.718, 20.217], [7.654, 4.083, 17.782], [2.118, 5.217, 19.873], [4.87, 5.203, 22.33], [8.75, 8.707, 23.809], [8.713, 10.454, 21.854], [4.897, 3.429, 18.317], [5.99, 3.456, 22.033], [3.5, 1.707, 23.812], [8.719, 6.965, 21.844], [4.64, 1.663, 20.166], [0.746, 6.959, 22.044], [3.342, 3.5, 19.692], [4.618, 5.228, 20.151], [9.874, 5.242, 20.143], [3.502, 8.698, 23.8], [7.46, 6.956, 23.426], [1.929, 10.449, 18.258], [10.126, 5.211, 22.331], [3.012, 5.689, 15.523], [7.35, 8.751, 20.071], [7.454, 3.461, 23.426], [3.467, 6.936, 21.852], [8.506, 6.954, 19.74], [3.3, 10.468, 19.76], [10.126, 8.706, 22.343], [3.46, 10.46, 21.855], [3.461, 3.447, 21.846], [3.5, 5.194, 23.806], [10.127, 1.708, 22.338], [1.059, 1.709, 23.868], [1.057, 5.209, 23.864], [7.458, 10.458, 23.434], [5.959, 8.632, 18.617], [9.912, 7.035, 18.278], [0.738, 3.458, 22.047], [2.211, 10.454, 23.443], [6.311, 8.704, 23.858], [0.739, 10.456, 22.06], [8.578, 3.539, 19.652], [5.931, 5.302, 18.424], [6.305, 5.207, 23.855], [2.097, 3.547, 17.928], [8.747, 5.215, 23.797], [0.664, 5.319, 18.437], [5.828, 1.624, 18.328], [4.778, 10.379, 18.264], [7.439, 1.722, 19.483], [2.21, 6.95, 23.437], [0.782, 8.737, 18.49], [2.134, 8.679, 20.008], [4.869, 1.708, 22.336], [9.915, 8.804, 20.131], [6.307, 1.714, 23.859], [9.886, 1.605, 20.135], [7.403, 9.929, 17.775], [4.878, 8.702, 22.333], [0.75, 1.702, 18.455], [5.985, 10.457, 22.049], [9.88, 10.454, 18.049], [2.21, 3.454, 23.435], [5.992, 6.953, 22.035], [1.915, 7.05, 18.035], [4.826, 5.182, 14.354], [10.096, 3.455, 18.32], [0.728, 9.055, 16.168], [9.444, 0.301, 12.199], [1.877, 3.594, 15.578], [1.32, 7.146, 15.09], [8.143, 4.904, 15.794], [8.704, 7.572, 15.48], [0.95, 1.7, 16.368], [6.706, 3.538, 14.497], [5.717, 1.004, 14.074], [8.466, 7.797, 12.774], [5.028, 9.411, 12.611], [7.544, 2.195, 10.878], [5.899, 5.332, 16.342], [1.045, 0.326, 14.86], [8.864, 9.623, 16.235], [9.618, 10.399, 14.35], [9.927, 3.893, 14.398], [7.188, 7.01, 18.165], [2.881, 4.182, 13.36], [6.925, 9.161, 14.401]]}, "structure_after_r2SCAN": {"cell_angstrom": [10.5, 10.5, 29.0], "elements": "Si Si Si O Si O Si O O O O Si Si Si Si O O Si O Si Si O O Si O Si O O Si O O Si O Si O Si Si O Si Si Si O O O O O O O O Si O O O O Si O O O O O O O O O O O O O O O O O O Hf Hf O O O O O O O O O Hf O O O O O O O O Hf O O O Hf O Hf O O Hf O Hf Hf Hf O O O Hf O O Hf Hf O O Hf O O Hf Hf O O O Hf Hf O O Hf Hf O Hf O O O O Hf Hf O O Hf O O Th O O In Th Th Th O O O O O O In O In In O O O O O", "tags": "1011110001110111010111011010011010000100011100000101010010010000010101112111121121112221222121112212112211222222221122221121211112112121121212211111111111111111111111", "positions_angstrom": [[3.78, 8.627, 12.242], [4.583, 10.281, 6.052], [4.472, 6.292, 10.458], [2.104, 1.974, 13.226], [6.333, 10.279, 13.064], [8.128, 3.949, 10.018], [7.96, 3.932, 8.437], [3.571, 0.845, 5.294], [2.392, 4.998, 7.556], [9.108, 2.446, 12.227], [5.703, 6.891, 9.596], [7.876, 7.887, 13.983], [2.43, 1.911, 5.81], [2.244, 3.165, 12.102], [4.596, 3.137, 10.372], [2.767, 0.543, 9.58], [4.439, 0.126, 7.654], [6.018, 2.403, 14.66], [9.932, 1.533, 7.31], [9.748, 6.849, 12.046], [9.924, 3.814, 12.536], [4.866, 4.734, 10.721], [4.771, 2.489, 8.832], [1.834, 9.928, 10.297], [3.099, 6.397, 9.673], [3.667, 1.329, 8.456], [4.323, 7.027, 11.968], [2.744, 3.464, 5.382], [8.448, 7.494, 6.608], [7.04, 6.53, 13.805], [0.791, 3.737, 11.674], [3.612, 7.319, 6.339], [2.876, 8.892, 13.588], [7.721, 10.218, 5.87], [0.664, 5.128, 5.69], [2.115, 6.365, 8.387], [6.062, 6.389, 8.077], [6.818, 1.999, 15.979], [2.249, 4.91, 5.931], [8.604, 1.15, 8.164], [9.87, 1.815, 5.706], [3.042, 2.884, 10.736], [0.81, 9.062, 9.341], [9.587, 7.402, 10.539], [9.361, 3.34, 5.369], [0.924, 1.578, 5.241], [7.606, 2.42, 7.979], [9.434, 7.773, 7.886], [8.337, 8.736, 5.568], [10.357, 7.739, 9.18], [4.711, 6.505, 7.217], [5.566, 2.348, 11.348], [7.852, 10.403, 7.483], [7.454, 0.24, 12.007], [9.651, 4.77, 6.112], [9.295, 4.494, 7.685], [0.67, 6.367, 8.991], [6.132, 10.405, 5.525], [3.072, 6.178, 5.282], [0.663, 6.93, 12.822], [4.128, 8.732, 5.752], [7.008, 7.414, 7.302], [8.808, 6.131, 5.778], [6.715, 4.896, 8.067], [2.352, 7.602, 7.348], [2.938, 8.909, 10.921], [8.712, 0.802, 5.127], [0.966, -0.005, 11.545], [2.51, 1.845, 7.438], [8.832, 0.92, 9.758], [0.776, 5.375, 15.922], [9.198, 5.3, 12.295], [9.251, 1.821, 23.311], [3.732, 7.046, 19.217], [9.036, 10.546, 19.235], [7.816, 5.292, 19.533], [2.641, 1.885, 19.422], [9.22, 3.572, 21.357], [4.576, 3.141, 14.897], [5.131, 7.132, 17.764], [1.566, 8.807, 23.385], [5.127, 8.812, 19.725], [8.136, 4.209, 17.351], [2.602, 5.305, 19.384], [5.375, 5.309, 21.841], [9.254, 8.813, 23.321], [9.218, 10.56, 21.365], [5.384, 3.504, 17.88], [6.495, 3.563, 21.545], [4.005, 1.814, 23.323], [9.223, 7.071, 21.355], [5.129, 1.746, 19.686], [1.25, 7.066, 21.556], [3.82, 3.573, 19.208], [5.093, 5.339, 19.665], [10.355, 5.32, 19.67], [4.006, 8.804, 23.311], [7.964, 7.062, 22.937], [2.399, 10.506, 17.81], [10.63, 5.317, 21.842], [3.383, 5.852, 15.012], [7.822, 8.856, 19.587], [7.959, 3.567, 22.937], [3.971, 7.043, 21.363], [8.954, 7.048, 19.271], [3.78, 10.553, 19.277], [10.631, 8.812, 21.854], [3.965, 10.566, 21.366], [3.966, 3.554, 21.357], [4.004, 5.3, 23.317], [10.631, 1.815, 21.849], [1.564, 1.815, 23.379], [1.561, 5.315, 23.375], [7.962, 10.564, 22.945], [6.43, 8.74, 18.132], [10.371, 7.113, 17.839], [1.243, 3.565, 21.559], [2.715, 10.561, 22.954], [6.815, 8.81, 23.369], [1.244, 10.562, 21.571], [9.059, 3.632, 19.181], [6.388, 5.394, 17.967], [6.81, 5.314, 23.366], [2.553, 3.601, 17.465], [9.251, 5.321, 23.308], [1.112, 5.383, 17.999], [6.321, 1.69, 17.872], [5.224, 10.484, 17.768], [7.912, 1.845, 19.047], [2.714, 7.057, 22.948], [1.225, 8.824, 18.057], [2.62, 8.746, 19.541], [5.374, 1.814, 21.847], [10.386, 8.91, 19.675], [6.812, 1.82, 23.37], [10.38, 1.716, 19.678], [7.819, 10.146, 17.354], [5.382, 8.808, 21.844], [1.232, 1.756, 17.968], [6.49, 10.564, 21.56], [10.334, 10.584, 17.652], [2.715, 3.561, 22.946], [6.496, 7.059, 21.546], [2.352, 7.134, 17.526], [5.125, 5.22, 13.847], [10.572, 3.514, 17.831], [1.01, 9.103, 15.845], [9.521, 0.299, 11.982], [2.181, 3.58, 15.156], [1.613, 7.192, 14.852], [8.456, 4.951, 15.316], [8.892, 7.708, 15.242], [1.476, 1.591, 15.86], [6.899, 3.58, 13.904], [5.725, 1.029, 13.858], [8.783, 8.038, 12.663], [5.141, 9.482, 12.329], [7.521, 2.223, 10.898], [6.295, 5.304, 15.895], [1.546, 0.174, 14.247], [9.33, 9.771, 15.877], [9.97, 10.517, 14.038], [10.188, 3.822, 14.15], [7.627, 7.102, 17.715], [2.993, 4.308, 12.979], [7.008, 9.253, 14.176]]}, "run_times": ["melt and quench of 2 cells with the learned potential PET-MAD, 64 runs (166 atoms): 2,127 to 7,478 s each on 4 vCPUs (AMD EPYC, Intel Xeon).", "r²SCAN relaxation, 128 runs (166 atoms): 109 to 1,569 s each on 16 vCPUs (AMD EPYC, Intel Xeon).", "HSE06 single point, 4 runs (166 atoms): 486 to 1,029 s each on 16 vCPUs (AMD EPYC, Intel Xeon)."]}